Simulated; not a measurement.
{"formula": "AgInMoO5", "space_group": "C2/c", "property": "electric field gradients and quadrupole couplings", "method": {"name": "r²SCAN", "program": "dft", "known_error": "In our tests on 74 crystals, 83 quadrupole couplings of various elements lay typically 10% from the measured ones, and within 25% four times in five, though small ones can be far off."}, "notes": ["The gradients are for atoms at rest. Vzz is the tensor's principal value of largest size. A coupling is the size of eQVzz/h, for the isotope's tabulated quadrupole moment Q (Stone, IAEA, INDC(NDS)-0833, 2021). A site's number counts its element's sites in the structure's order.", "Spin–orbit coupling is left out, which can move the gradients at and beside In. In our tests it moved some heavy elements' by next to nothing, and Bi's in Bi₂Se₃ by over half.", "The remaining notes are on the crystal's structure and ground state.", "r²SCAN puts Cu's and Ag's filled d levels too high, so such a compound's gap is typically 0.8 to 1.5 eV too narrow, and can close."], "caution": "Some of these results are doubtful; see the notes after them.", "values": {"sites": {"Ag": {"Vzz_1e21_V_per_m2": -10.3, "asymmetry": 0.86}, "In": {"Vzz_1e21_V_per_m2": -26.6, "asymmetry": 0.12, "Vzz_axis": "towards a neighbouring O", "isotope": "115In", "quadrupole_coupling_size_MHz": 497, "highest_NQR_line_MHz": 82.7}, "Mo": {"Vzz_1e21_V_per_m2": 4.33, "asymmetry": 0.27, "isotope": "95Mo", "quadrupole_coupling_size_MHz": 2.3, "highest_NQR_line_MHz": 0.682}, "O1": {"Vzz_1e21_V_per_m2": -10.2, "asymmetry": 0.62, "isotope": "17O", "quadrupole_coupling_size_MHz": 6.33, "highest_NQR_line_MHz": 1.78}, "O2": {"Vzz_1e21_V_per_m2": 2.25, "asymmetry": 0.55, "isotope": "17O", "quadrupole_coupling_size_MHz": 1.39, "highest_NQR_line_MHz": 0.397}, "O3": {"Vzz_1e21_V_per_m2": 2.94, "asymmetry": 0.45, "isotope": "17O", "quadrupole_coupling_size_MHz": 1.82, "highest_NQR_line_MHz": 0.528}}}, "structure": {"cell": {"a": 7.357, "b": 9.338, "c": 7.461, "beta": 111.31}, "sites": [["Ag", "4e", 0, 0.3188, 0.25], ["In", "4a", 0, 0, 0], ["Mo", "4e", 0, 0.665, 0.25], ["O", "4e", 0, 0.0813, 0.25], ["O", "8f", 0.1025, 0.2207, 0.6234], ["O", "8f", 0.1816, 0.4436, 0.9167]], "relaxed_in": "r²SCAN", "starting_structure": "a calculated one from the Alexandria database"}, "ground_state": {"method": "r²SCAN", "program": "dft", "energy_above_hull_meV_per_atom": 79, "magnetic_order": "none"}, "notes_on_the_results": {"notes": ["Among the atoms of In, Vzz lies along 2 different directions.", "By Löwdin's projections, In's p orbital along the axis of Vzz holds 0.40 electrons, and the two across it 0.39 each on average. These counts move charge from anions to cations, so they compare only between sites with like neighbours, and to about 0.03 electron. In our tests an imbalance of under 0.2 electron followed the gradient poorly.", "Where the asymmetry is near 1, Vzz's sign and axis say little.", "The remaining notes are on the crystal's structure and ground state.", "The crystal's relaxation moved far from the starting structure."]}, "run_times": {"this_property": ["r²SCAN single point with electric field gradients (16 atoms, 175 k-points): 10 s on 16 vCPUs (AMD EPYC).", "r²SCAN single point (16 atoms, 175 k-points): 12 s on 16 vCPUs (AMD EPYC).", "Together these used 5.9 vCPU-minutes."]}}